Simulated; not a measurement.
{"formula": "CaTiSeO6", "space_group": "P-31c", "property": "spin–orbit splittings at the band edges", "method": {"name": "r²SCAN with spin–orbit coupling", "program": "dft", "known_error": "In our tests on 11 semiconductors with no atom heavier than tellurium, r²SCAN's split-off energies were typically 5% under the measured ones (in Carrier and Wei, arXiv:cond-mat/0403409), while its gaps are usually too narrow, and its spin splittings have had only one test against measurement (Sakano et al., arXiv:1205.3005)."}, "notes": ["The bands, and so the gap, were made self-consistent with spin–orbit coupling, with no atom moved.", "The crystal has an inversion, which with time reversal keeps every level twofold, so no band's spins are split.", "Coordinates of k are in the reciprocal axes of the conventional cell.", "The remaining notes are on the crystal's structure and ground state.", "The gap in r²SCAN is typically 20 to 30% too narrow, by our tests."], "structure": {"cell": {"a": 5, "c": 9.957}, "sites": [["Ca", "2b", 0, 0, 0], ["Ti", "2c", "1/3", "2/3", 0.25], ["Se", "2d", "2/3", "1/3", 0.25], ["O", "12i", 0.0238, 0.388, 0.6469]], "relaxed_in": "r²SCAN", "starting_structure": "a calculated one from the Alexandria database"}, "values": {"r²SCAN_gap_without_the_coupling_eV": 2.65, "r²SCAN_gap_with_the_coupling_eV": 2.66, "valence_top_at": "near k = (0.51, −0.02, 0.01)", "conduction_bottom_at": "Γ", "valence_spin_splitting_meV": 0, "valence_spin_splitting_coefficient_α_eV_Å": 0, "conduction_spin_splitting_meV": 0, "conduction_spin_splitting_coefficient_α_eV_Å": 0}, "ground_state": {"method": "r²SCAN", "program": "dft", "energy_above_hull_meV_per_atom": 113, "magnetic_order": "none"}, "notes_on_the_results": {"notes": ["Without the coupling, neither edge is a threefold level that lies clear of the other bands, so no split-off energy is given."]}, "run_times": {"this_property": ["r²SCAN+SOC single point with band energies (18 atoms, 48 k-points, with a search for the band edges over many further k-points): 13 s on 16 vCPUs (AMD EPYC)."]}}